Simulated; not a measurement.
{"formula": "SrZnV2O7", "space_group": "P2_1/c", "property": "elastic stiffness", "method": {"name": "r²SCAN, from the stresses under strains of about 1% with the atoms relaxed, at 0 K", "program": "dft", "known_error": "In our tests of r²SCAN on semiconductors and insulators without moments, the bulk modulus was typically 6% from the measured one (167 crystals), and the shear modulus 4%, mostly too high (57)."}, "notes": ["The constants are the independent ones, in Voigt's notation, with x along a and y in the plane of a and b.", "The first three moduli are a polycrystal's, as Hill's means of Reuss's and Voigt's bounds, and they give the sound speeds and the Debye temperature. The hydrostatic bulk modulus is a single crystal's, in the limit of zero pressure. The minimum conductivity is Cahill's estimate of what vibrations alone would carry in the same solid fully disordered, at high temperature, and isn't the crystal's.", "An elastically stable crystal can still have unstable vibrations.", "The remaining notes are on the crystal's structure and ground state.", "In our tests on thirteen oxides of pentavalent V, the gap in r²SCAN was from 13% narrower than the measured one to 30% wider, and more often wider."], "structure": {"cell": {"a": 7.443, "b": 6.67, "c": 13.38, "beta": 117.52}, "sites": [["Sr", "4e", 0.2281, 0.1494, 0.4766], ["Zn", "4e", 0.2093, 0.1088, 0.7329], ["V", "4e", 0.2177, 0.6553, 0.4614], ["V", "4e", 0.3059, 0.5895, 0.7204], ["O", "4e", 0.0168, 0.6789, 0.9202], ["O", "4e", 0.1696, 0.6978, 0.1938], ["O", "4e", 0.2004, 0.0278, 0.8703], ["O", "4e", 0.2283, 0.0872, 0.2819], ["O", "4e", 0.2541, 0.5068, 0.5805], ["O", "4e", 0.4146, 0.698, 0.9927], ["O", "4e", 0.4416, 0.132, 0.6999]], "relaxed_in": "r²SCAN", "starting_structure": "a calculated one from the Materials Project"}, "values": {"bulk_modulus_GPa": 85.2, "shear_modulus_GPa": 36.8, "young_modulus_GPa": 96.5, "poisson_ratio": 0.31, "elastically_stable": true, "elastic_constants_GPa": {"C11": 104, "C12": 47.9, "C13": 64.4, "C22": 177, "C23": 68.0, "C33": 147, "C44": 36.5, "C55": 37.5, "C66": 35.1, "C15": 6.1, "C25": -2.5, "C35": -14.5, "C46": -1.6}, "density_g_per_cm3": 4.14, "hydrostatic_bulk_modulus_GPa": 82.7, "bulk_modulus_bounds_GPa": [82.7, 87.8], "shear_modulus_bounds_GPa": [35.2, 38.4], "universal_anisotropy_index": 0.52, "bulk_over_shear_modulus": 2.32, "young_moduli_along_x_y_z_GPa": [70.1, 142, 90.3], "linear_compressibilities_along_x_y_z_per_TPa": [6.68, 2.85, 2.56], "longitudinal_sound_speed_km_per_s": 5.7, "transverse_sound_speed_km_per_s": 2.98, "mean_sound_speed_km_per_s": 3.34, "debye_temperature_K": 418, "minimum_lattice_thermal_conductivity_W_per_m_K": 1.2}, "ground_state": {"method": "r²SCAN", "program": "dft", "energy_above_hull_meV_per_atom": 0, "magnetic_order": "none"}, "run_times": {"this_property": ["r²SCAN relaxation in a fixed cell for the elastic constants, 9 runs (44 atoms, 36 k-points): from 25 s (4 steps) to 68 s (6 steps) on 16 vCPUs (AMD EPYC), summing to 6.3 min."]}}